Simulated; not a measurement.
{"formula": "CdZnTeSe", "space_group": "I2_12_12_1", "property": "Pockels effect", "method": {"name": "r²SCAN perturbation theory for χ⁽²⁾, the Raman tensors and the Born charges, and r²SCAN+rVV10 finite displacements for the vibrations at Γ, in a clamped cell at 0 K and at low optical frequency", "program": "The DFT code, with our own scripts for combining those by Veithen, Gonze and Ghosez's formula", "known_error": "In our tests on three crystals whose gaps in r²SCAN are under 1.5 eV, CdSe's r was 0.9 times the measured one, GaAs's 1.4 times, and CuCl's had the wrong sign."}, "notes": ["r is in Voigt's notation, with x, y and z along a, b and c. Symmetry gives the entries that aren't listed, and all change sign in the inverted crystal.", "Each largest value is over all polarisations of the light and directions of the field. The field's sense, which isn't given, is the one that makes r positive, and its parts' signs follow that.", "A field E changes the refractive index n by −n³rE/2.", "The values leave out spin–orbit coupling.", "The remaining notes are on the crystal's structure and ground state.", "Without spin–orbit coupling, a narrow gap in r²SCAN+rVV10 of a compound of Sb, Te, Hg or Tl can be too wide as well as too narrow.", "With spin–orbit coupling a gap in r²SCAN+rVV10 is usually too narrow, so it needn't be nearer the real one than the gap without."], "structure": {"cell": {"a": 6.113, "b": 6.133, "c": 11.994}, "sites": [["Cd", "4c", 0, 0.25, 0.1165], ["Zn", "4c", 0, 0.25, 0.6147], ["Te", "4a", 0.2758, 0, 0.25], ["Se", "4b", 0.25, 0.527, 0]], "relaxed_in": "r²SCAN+rVV10", "starting_structure": "a calculated one from the Open Quantum Materials Database"}, "values": {"largest_r_pm_per_V": 4.18, "largest_n3r_pm_per_V": 80.7, "largest_n3r_over_the_permittivity_along_the_field_pm_per_V": 7.8, "of_the_largest_r": {"light_polarised": "at θ = 55° from z and φ = 45° from x", "field": "at θ = 54° from z and φ = 45° from x", "electrons_part_pm_per_V": 3.74, "ions_part_pm_per_V": 0.45, "clamped_permittivity_along_the_field": 10.3, "vibrations_that_give_most": [{"frequency_cm-1": 58, "part_pm_per_V": 0.13, "kinetic_energy": "37% on Cd, 28% on Zn and 26% on Te"}, {"frequency_cm-1": 143, "part_pm_per_V": 0.06, "kinetic_energy": "52% on Cd, 33% on Zn and 14% on Se"}, {"frequency_cm-1": 200, "part_pm_per_V": 0.06, "kinetic_energy": "50% on Se, 38% on Zn and 11% on Te"}]}, "r_pm_per_V": {"r63": 3.64, "r41": 3.62, "r52": 3.6}, "electrons_parts_pm_per_V": {"r63": 3.2, "r41": 3.25, "r52": 3.27}, "ions_parts_pm_per_V": {"r63": 0.45, "r41": 0.38, "r52": 0.34}, "refractive_indices_for_light_polarised": {"along a": 2.685, "along b": 2.694, "along c": 2.665}}, "ground_state": {"method": "r²SCAN+rVV10", "program": "dft", "energy_above_hull_meV_per_atom": 44, "magnetic_order": "none"}, "notes_on_the_results": {"notes": ["The electrons' response keeps r²SCAN's own gap, which is about 1.2 eV on its k-mesh, though a mesh can miss the band edges. The cell is clamped, as above its acoustic resonances, so the part that a piezoelectric strain adds is left out.", "The product n³r is largest for about the same light and field as r.", "The ratio of n³r to the clamped permittivity along the field is largest for about the same light and field as r."]}, "run_times": {"this_property": ["r²SCAN DFPT Raman tensors and χ⁽²⁾ with their ground state (8 atoms, 4×4×4 k-mesh, 9×9×9 k-mesh for the density and further k-points of its own for the field's response): 10 min on 16 vCPUs (AMD EPYC).", "r²SCAN+rVV10 finite-difference Γ-point phonons with their ground state (8 atoms, 96 k-points): 65 s on 16 vCPUs (AMD EPYC).", "r²SCAN DFPT permittivity and Born charges with their ground state (8 atoms, 96 k-points, 384-point k-mesh for the density and further k-points of its own for the field's response): 70 s on 16 vCPUs (AMD EPYC).", "Together these used 3.4 vCPU-hours."]}}